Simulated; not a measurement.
{"series": "Permittivity and gap: rutile TiO₂ with 2 Al for Ti and 1 O vacancy in 16 formula units, in the lowest arrangement found, as a (101) film strained towards the lattice of IrO₂", "what_changes": "the share of the misfit", "about": "These values are gathered from the members' own records, and the series may have further members that aren't given here. A pair of members is compared in the methods that have both. The methods disagree on it if two put it in opposite orders, each by more than any stated margin, and it's otherwise too close to tell if one is within that margin. Signs are counted likewise. A percentage is null where the mean size is within the margin. Agreement between methods doesn't show that they're right.", "quantities": [{"quantity": "1000 over the static permittivity normal to the film", "methods_and_checks": ["DFT in VASP at 0 K, in small ordered cells, from structures that the learned potential PET-MAD proposed. Each functional has its own relaxations. A ferroelectric cell's permittivity is that of one frozen domain. So a dopant or strain that makes it more polar can lower it here, and yet raise it at room temperature, by bringing the Curie point nearer. No such permittivity has a check against measurements. Of the checks against measurements that bear on such cells, r²SCAN+rVV10 passed 1 and missed 4, as the members' records say. It missed the check of changes with doping and alloying. A doped cell is one arrangement in one shape of cell, either of which can decide the sign of a change. Undoped rutile TiO₂ is much too soft here. Its permittivity in r²SCAN+rVV10 is about 270 along a and 440 along c, against a measured 90 and 167 at room temperature, and 115 and 251 at 4 K (Samara and Peercy). So it probably turns polar too readily with strain or dopants. In PBEsol even the stress-free crystal distorts, by its vibration at (½, ½, ¼), which the real one doesn't."], "members": [{"member": "0%", "note": "By formal charges, its ions' shifts give a polarisation in µC/cm² of 7.6 in r²SCAN+rVV10, 10.4 in PBEsol and 7.9 in the LDA. Its own record lists a doubt.", "r²SCAN+rVV10": 1.5, "PBEsol": 4.0, "LDA": 3.0}, {"member": "50%", "note": "By formal charges, its ions' shifts give a polarisation in µC/cm² of 7.7 in r²SCAN+rVV10, 9.6 in PBEsol and 7.9 in the LDA. Its own record lists a doubt.", "r²SCAN+rVV10": 1.9, "PBEsol": 3.3, "LDA": 3.4}, {"member": "100%", "note": "By formal charges, its ions' shifts give a polarisation in µC/cm² of 7.8 in r²SCAN+rVV10, 8.9 in PBEsol and 7.9 in the LDA. Its own record lists a doubt.", "r²SCAN+rVV10": 2.3, "PBEsol": 2.3, "LDA": 3.7}], "agreement": {"margin": 0.3, "all methods": {"on_each_member's_sign": {"agree": 3, "disagree": 0}, "on_each_pair's_order": {"agree": 0, "disagree": 3}}, "PBEsol against r²SCAN+rVV10": {"on_each_member's_sign": {"agree": 3, "disagree": 0}, "on_each_pair's_order": {"agree": 0, "disagree": 3}, "mean_difference": 1.3, "mean_absolute_difference_as_percent_of_the_mean_size": 68.4, "mean_absolute_difference_in_changes_between_members_as_percent_of_their_mean_size": 312.5}, "LDA against r²SCAN+rVV10": {"on_each_member's_sign": {"agree": 3, "disagree": 0}, "on_each_pair's_order": {"agree": 2, "disagree": 0, "too_close_to_tell": 1}, "mean_difference": 1.47, "mean_absolute_difference_as_percent_of_the_mean_size": 77.2, "mean_absolute_difference_in_changes_between_members_as_percent_of_their_mean_size": 12.5}}}, {"quantity": "1000 over the mean static permittivity", "methods_and_checks": ["DFT in VASP at 0 K, in small ordered cells, from structures that the learned potential PET-MAD proposed. Each functional has its own relaxations. A ferroelectric cell's permittivity is that of one frozen domain. So a dopant or strain that makes it more polar can lower it here, and yet raise it at room temperature, by bringing the Curie point nearer. No such permittivity has a check against measurements. Of the checks against measurements that bear on such cells, r²SCAN+rVV10 passed 1 and missed 4, as the members' records say. It missed the check of changes with doping and alloying. A doped cell is one arrangement in one shape of cell, either of which can decide the sign of a change. Undoped rutile TiO₂ is much too soft here. Its permittivity in r²SCAN+rVV10 is about 270 along a and 440 along c, against a measured 90 and 167 at room temperature, and 115 and 251 at 4 K (Samara and Peercy). So it probably turns polar too readily with strain or dopants. In PBEsol even the stress-free crystal distorts, by its vibration at (½, ½, ¼), which the real one doesn't."], "members": [{"member": "0%", "note": "By formal charges, its ions' shifts give a polarisation in µC/cm² of 7.6 in r²SCAN+rVV10, 10.4 in PBEsol and 7.9 in the LDA. Its own record lists a doubt.", "r²SCAN+rVV10": 2.7, "PBEsol": 5.8, "LDA": 5.1}, {"member": "50%", "note": "By formal charges, its ions' shifts give a polarisation in µC/cm² of 7.7 in r²SCAN+rVV10, 9.6 in PBEsol and 7.9 in the LDA. Its own record lists a doubt.", "r²SCAN+rVV10": 3.4, "PBEsol": 4.9, "LDA": 5.6}, {"member": "100%", "note": "By formal charges, its ions' shifts give a polarisation in µC/cm² of 7.8 in r²SCAN+rVV10, 8.9 in PBEsol and 7.9 in the LDA. Its own record lists a doubt.", "r²SCAN+rVV10": 4.0, "PBEsol": 3.9, "LDA": 6.0}], "agreement": {"margin": 0.3, "all methods": {"on_each_member's_sign": {"agree": 3, "disagree": 0}, "on_each_pair's_order": {"agree": 0, "disagree": 3}}, "PBEsol against r²SCAN+rVV10": {"on_each_member's_sign": {"agree": 3, "disagree": 0}, "on_each_pair's_order": {"agree": 0, "disagree": 3}, "mean_difference": 1.5, "mean_absolute_difference_as_percent_of_the_mean_size": 46.5, "mean_absolute_difference_in_changes_between_members_as_percent_of_their_mean_size": 246.2}, "LDA against r²SCAN+rVV10": {"on_each_member's_sign": {"agree": 3, "disagree": 0}, "on_each_pair's_order": {"agree": 3, "disagree": 0}, "mean_difference": 2.2, "mean_absolute_difference_as_percent_of_the_mean_size": 65.3, "mean_absolute_difference_in_changes_between_members_as_percent_of_their_mean_size": 30.8}}}, {"quantity": "the permittivity between fields of ±1 MV/cm normal to the film", "methods_and_checks": ["DFT in VASP at 0 K, in small ordered cells, from structures that the learned potential PET-MAD proposed. Each functional has its own relaxations. Of the checks against measurements that bear on such cells, r²SCAN+rVV10 passed none and missed 1, as the members' records say. A doped cell is one arrangement in one shape of cell, either of which can decide the sign of a change."], "members": [{"member": "0%", "note": "The field switches it in PBEsol. Its own record lists a doubt.", "r²SCAN+rVV10": 187.0, "PBEsol": 235.0, "LDA": 175.0}, {"member": "50%", "note": "The field switches it in PBEsol. Its own record lists a doubt.", "r²SCAN+rVV10": 183.0, "PBEsol": 232.0, "LDA": 171.0}, {"member": "100%", "note": "The field switches it in PBEsol. Its own record lists a doubt.", "r²SCAN+rVV10": 180.0, "PBEsol": 227.0, "LDA": 167.0}], "agreement": {"margin": 5.2, "all methods": {"on_each_member's_sign": {"agree": 3, "disagree": 0}, "on_each_pair's_order": {"agree": 1, "disagree": 0, "too_close_to_tell": 2}}, "PBEsol against r²SCAN+rVV10": {"on_each_member's_sign": {"agree": 3, "disagree": 0}, "on_each_pair's_order": {"agree": 1, "disagree": 0, "too_close_to_tell": 2}, "mean_difference": 48.0, "mean_absolute_difference_as_percent_of_the_mean_size": 26.2, "mean_absolute_difference_in_changes_between_members_as_percent_of_their_mean_size": null}, "LDA against r²SCAN+rVV10": {"on_each_member's_sign": {"agree": 3, "disagree": 0}, "on_each_pair's_order": {"agree": 1, "disagree": 0, "too_close_to_tell": 2}, "mean_difference": -12.3, "mean_absolute_difference_as_percent_of_the_mean_size": 6.7, "mean_absolute_difference_in_changes_between_members_as_percent_of_their_mean_size": null}}}, {"quantity": "the gap, in eV", "methods_and_checks": ["DFT in VASP at 0 K, in small ordered cells, from structures that the learned potential PET-MAD proposed. Each functional has its own relaxations, but for the hybrids and any G₀W₀, which are on the r²SCAN+rVV10 structures. Of the checks against measurements that bear on such cells, HSE06 passed 1 and missed none, as the members' records say. A doped cell is one arrangement in one shape of cell, either of which can decide the sign of a change."], "members": [{"member": "0%", "note": "Its own record lists a doubt.", "r²SCAN+rVV10": 2.31, "PBEsol": 2.01, "LDA": 1.93, "HSE06": 3.51, "dielectric-dependent hybrid": 3.3}, {"member": "50%", "note": "Its own record lists a doubt.", "r²SCAN+rVV10": 2.32, "PBEsol": 2.0, "LDA": 1.94, "HSE06": 3.52, "dielectric-dependent hybrid": 3.32}, {"member": "100%", "note": "Its own record lists a doubt.", "r²SCAN+rVV10": 2.35, "PBEsol": 2.01, "LDA": 1.98, "HSE06": 3.55, "dielectric-dependent hybrid": 3.34}], "agreement": {"margin": 0.02, "all methods": {"on_each_member's_sign": {"agree": 3, "disagree": 0}, "on_each_pair's_order": {"agree": 0, "disagree": 0, "too_close_to_tell": 3}}, "PBEsol against r²SCAN+rVV10": {"on_each_member's_sign": {"agree": 3, "disagree": 0}, "on_each_pair's_order": {"agree": 0, "disagree": 0, "too_close_to_tell": 3}, "mean_difference": -0.32, "mean_absolute_difference_as_percent_of_the_mean_size": 13.8, "mean_absolute_difference_in_changes_between_members_as_percent_of_their_mean_size": 100.0}, "LDA against r²SCAN+rVV10": {"on_each_member's_sign": {"agree": 3, "disagree": 0}, "on_each_pair's_order": {"agree": 2, "disagree": 0, "too_close_to_tell": 1}, "mean_difference": -0.377, "mean_absolute_difference_as_percent_of_the_mean_size": 16.2, "mean_absolute_difference_in_changes_between_members_as_percent_of_their_mean_size": 25.0}, "HSE06 against r²SCAN+rVV10": {"on_each_member's_sign": {"agree": 3, "disagree": 0}, "on_each_pair's_order": {"agree": 2, "disagree": 0, "too_close_to_tell": 1}, "mean_difference": 1.2, "mean_absolute_difference_as_percent_of_the_mean_size": 51.6, "mean_absolute_difference_in_changes_between_members_as_percent_of_their_mean_size": 0.0}, "dielectric-dependent hybrid against r²SCAN+rVV10": {"on_each_member's_sign": {"agree": 3, "disagree": 0}, "on_each_pair's_order": {"agree": 1, "disagree": 0, "too_close_to_tell": 2}, "mean_difference": 0.993, "mean_absolute_difference_as_percent_of_the_mean_size": 42.7, "mean_absolute_difference_in_changes_between_members_as_percent_of_their_mean_size": 25.0}}}]}